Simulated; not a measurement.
{"formula": "LaPd2F11", "space_group": "I4/mcm", "property": "electronic permittivity and Born charges", "method": {"name": "HSE06 perturbation theory, with the ions held, on the structure from r²SCAN", "program": "dft", "known_error": "In our tests of HSE06 on 19 crystals without moments, the electronic permittivity was typically 2% from the measured one, and at worst 35% too low."}, "notes": ["The indices and the reflectance, at normal incidence, hold well below the gap and above the vibrations, and the polarisability is by Clausius and Mossotti's relation. A single permittivity is a mean over directions, and the single index and the reflectance follow from the mean electronic permittivity. The principal indices are listed lowest first, and the birefringence is their spread.", "Tensors have x along a and y in the plane of a and b, and a Born tensor is that of the atom at its site's listed position, with a row for each direction of the field. An element's sites are numbered in the structure's order.", "The remaining notes are on the crystal's structure and ground state.", "In our tests on compounds of Rh, Ir, Pd, Pt or Au with oxygen or a halogen, the gap in r²SCAN was typically 30 to 50% narrower than HSE06's, which may itself be too wide."], "caution": "Some of these results are doubtful; see the notes after them.", "values": {"electronic_permittivity": 2.85, "refractive_index": 1.69, "principal_refractive_indices": [1.648, 1.709, 1.709], "birefringence": 0.061, "reflectance_below_the_gap": 0.066, "electronic_polarisability_Å3_per_formula_unit": 18.9, "electronic_permittivity_tensor": [[2.92, 0, 0], [0, 2.92, 0], [0, 0, 2.72]], "born_charges_e": [{"site": "La", "mean": 4.9, "tensor": [[4.83, 0, 0], [0, 4.83, 0], [0, 0, 5.04]]}, {"site": "Pd", "mean": 3.54, "tensor": [[3.67, -0.2, 0], [-0.2, 3.67, 0], [0, 0, 3.28]]}, {"site": "F1", "mean": -1.65, "tensor": [[-2.33, -1.34, 0], [-1.34, -2.33, 0], [0, 0, -0.29]]}, {"site": "F2", "mean": -0.51, "tensor": [[-0.65, -0.32, 0], [-0.32, -0.65, 0], [0, 0, -0.24]]}, {"site": "F3", "mean": -1.16, "tensor": [[-0.83, -0.64, -0.64], [-0.49, -1.3, -0.82], [-0.55, -0.99, -1.35]]}]}, "structure": {"cell": {"a": 8.854, "c": 10.562}, "sites": [["La", "4a", 0, 0, 0.25], ["Pd", "8h", 0.1615, 0.6615, 0], ["F", "4d", 0, 0.5, 0], ["F", "8h", 0.3082, 0.8082, 0], ["F", "32m", 0.0589, 0.2257, 0.3708]], "relaxed_in": "r²SCAN", "starting_structure": "a calculated one from the Alexandria database"}, "ground_state": {"method": "r²SCAN", "program": "dft", "energy_above_hull_meV_per_atom": 29, "magnetic_order": "none"}, "notes_on_the_results": {"notes": ["The structure's stability wasn't tested in HSE06. In r²SCAN a vibration at Γ is imaginary, at 61i cm⁻¹."]}, "run_times": {"this_property": ["HSE06 single point (28 atoms, 16 k-points): 55 s on 16 vCPUs (Intel Xeon).", "HSE06 DFPT permittivity and Born charges with their ground state (28 atoms, 16 k-points, further k-points of its own for the field's response): 61 s on 32 vCPUs (AMD EPYC).", "Together these used 47 vCPU-minutes."]}}